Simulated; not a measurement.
{"material": "ZrPdSi", "space_group": "Pnma (62)", "method": "Plane-wave PAW DFT in our DFT code, on a perfect, fully ordered crystal, which may really be disordered, or stable only at another pressure or temperature. The main method, r²SCAN, relaxed it at 0 K within its space group, and searched its primitive cell for a lower electronic or magnetic state. Its Fermi surface is in r²SCAN, PBEsol, LAK (the meta-GGA of Lebeda, Aschebrock and Kümmel), HSE06 and r²SCAN with spin–orbit coupling, all from that structure and any moments, with no further search. Spin–orbit coupling is left out unless it's named. The interpolated bands were cut into sheets at a row of energies, for a thermal mean at 295 K, and Chambers's formula was summed over the electrons' semiclassical orbits on them, without magnetic breakdown. Except in any section on phonons, the scattering isn't calculated. Every state is assumed to have either the same mean free path λ or the same relaxation time, whose size then cancels from the weak-field Hall coefficient.", "definitions": "The Hall tensor R is that of E = (R B) × J, and is negative for electrons. Its mean is a third of its trace. The Hall density is 1/|eR|, from that mean, and counts the carriers only for a single round pocket. ρλ is the resistivity times an equal path, and its mean is that of the mean conductivity. The Hall mobility is the size of the mean R over the mean resistivity, so in an anisotropic metal it mixes directions. It's left out where the anisotropy is extreme, or puts it above the mobility for every choice of axes. The ballistic conductance is per area of the named plane. x lies along a, y in the plane of a and b, and z at right angles to both.", "tests": "Our tests, as shares of a Hall tensor's largest component (or of 0.5e-10 m³/C, if that is more), for assumed scattering: in the main method, finer meshes and sheets moved about 4,000 metals' tensors at 0 K by a median 0.3%, about one in 100 by over 10%, and the worst by 56%. Our own sum over the triangles stands in for the orbits where the usual sheets failed, where ρλ differs over tenfold between directions, or where the tensors at 0 and 295 K lie very far apart. In PBEsol, VASP with BoltzTraP2 repeated 131 cells of up to 8 atoms within a median 2.5% for equal paths and 5% for equal times, though a tenth were over about 20% off, and the worst 73%. The finer settings moved the mean transverse magnetoresistance at 100 T nm by a median 0.3% of itself and up to 20%, where it's over 0.001%. HSE06's k-mesh is twice as coarse as the others', and neither it nor the phonons' meshes were tested.", "lab_check": "Our Hall coefficients missed their lab check, which was fixed beforehand for equal paths. In 15 nonmagnetic compounds at room temperature, two of them silicides and none an aluminide, the main method's differed from the measured ones by a median 59%, with one sign wrong, and 5 of 14 elements' signs were wrong too. For equal times the compounds' differed by 57%, with no sign wrong. With the phonons' own scattering they differed by 39%, with no sign wrong, in the 14 that gave a value. Most of the measurements are of films or were read off figures, and three doubtful ones were left out. Other studies of three of our worst misses, which we looked for only afterwards, differ from those used by up to tenfold and lie nearer to ours, so these figures may overstate our errors up to twofold.", "series": ["Crystals in Pnma with 4 Pd, 4 Si and 4 X in the primitive cell: Hall coefficients", "Crystals in Pnma with 4 Si, 4 Zr and 4 X in the primitive cell: Hall coefficients", "Crystals in Pnma with 4 Pd, 4 Zr and 4 X in the primitive cell: Hall coefficients"], "doubts": ["Some of these results are doubtful; see the notes after them."], "with_the_phonons'_scattering": "Its phonons weren't calculated, so its stability is unchecked too.", "Hall_coefficient_at_295_K_for_assumed_scattering_1e-10_m3_C": {"r²SCAN": {"equal_mean_free_paths": {"field along a": -196.0, "field along b": 79.3, "field along c": 60.6, "mean": -18.8}, "equal_relaxation_times": {"field along a": -214.0, "field along b": 64.6, "field along c": 22.7, "mean": -42.3}}, "PBEsol": {"equal_mean_free_paths": {"field along a": -176.0, "field along b": 70.9, "field along c": 51.1, "mean": -18.0}, "equal_relaxation_times": {"field along a": -187.0, "field along b": 56.4, "field along c": 13.4, "mean": -39.0}}, "LAK": {"equal_mean_free_paths": {"field along a": -181.0, "field along b": 83.6, "field along c": 57.4, "mean": -13.4}, "equal_relaxation_times": {"field along a": -200.0, "field along b": 67.1, "field along c": 17.5, "mean": -38.5}}, "HSE06": {"equal_mean_free_paths": {"field along a": -147.0, "field along b": 91.1, "field along c": 66.4, "mean": 3.47}, "equal_relaxation_times": {"field along a": -160.0, "field along b": 74.7, "field along c": 17.9, "mean": -22.6}}, "r²SCAN with spin–orbit coupling": {"equal_mean_free_paths": {"field along a": -197.0, "field along b": 87.9, "field along c": 60.8, "mean": -15.9}, "equal_relaxation_times": {"field along a": -202.0, "field along b": 72.0, "field along c": 24.8, "mean": -35.2}}}, "its_mean_for_equal_paths": {"sign": "The methods disagree on its sign.", "range_across_methods_1e-10_m3_C": 22.3, "as_percent_of_their_mean_size": 160.0, "equal_times_give_the_opposite_sign_in": ["HSE06"]}, "from_that_mean": {"PBEsol": {"sign": "as of electrons", "Hall_density_1e22_per_cm3": 0.347, "Hall_density_per_atom": 0.057, "Hall_mobility_for_each_nm_of_path_cm2_V_s": 1.33}}, "by_band_in_r²SCAN_for_equal_paths": {"about": "The bands near the Fermi level, upwards in energy, but for those with next to no part. Two that a screw axis sticks together on a face of the zone count as one.", "bands": [{"percent_of_the_conductivity": 45.9, "part_of_the_mean_Hall_coefficient_1e-10_m3_C": 100.0}, {"percent_of_the_conductivity": 54.1, "part_of_the_mean_Hall_coefficient_1e-10_m3_C": -119.0}]}, "magnetoresistance": {"about": "The rise of the resistivity in a field, in % and to no finer than 0.001, for equal paths. It depends only on the field times the path. A mean is over fields and currents along x, y and z. These values have no lab check.", "transverse_mean": {"r²SCAN": {"100 T nm": 4.3, "1000 T nm": 140.0}, "PBEsol": {"100 T nm": 4.3, "1000 T nm": 130.0}, "LAK": {"100 T nm": 4.6, "1000 T nm": 150.0}, "HSE06": {"100 T nm": 5.4, "1000 T nm": 170.0}, "r²SCAN with spin–orbit coupling": {"100 T nm": 6.4, "1000 T nm": 160.0}}, "longitudinal_mean": {"r²SCAN": {"100 T nm": 0.94, "1000 T nm": 14.0}, "PBEsol": {"100 T nm": 1.2, "1000 T nm": 16.0}, "LAK": {"100 T nm": 0.94, "1000 T nm": 15.0}, "HSE06": {"100 T nm": 1.0, "1000 T nm": 14.0}, "r²SCAN with spin–orbit coupling": {"100 T nm": 0.8, "1000 T nm": 8.8}}, "in_r²SCAN_at_100_T_nm": {"field along x": {"current along x": 1.1, "current along y": 4.8, "current along z": 10.0}, "field along y": {"current along x": 2.0, "current along y": 0.42, "current along z": 1.3}, "field along z": {"current along x": 4.4, "current along y": 3.1, "current along z": 1.3}}}, "Fermi_surface": {"r²SCAN": {"rho_lambda_1e-16_ohm_m2": {"along a": 169.0, "along b": 114.0, "along c": 182.0, "mean": 149.0}, "mean_speed_1e5_m_s": 3.47, "ballistic_conductance_1e15_S_m2": {"(001)": 0.0448, "(100)": 0.0452, "(010)": 0.0586, "(110)": 0.0569, "(101)": 0.0445, "(011)": 0.0559, "(111)": 0.0552}}, "PBEsol": {"rho_lambda_1e-16_ohm_m2": {"along a": 149.0, "along b": 107.0, "along c": 162.0, "mean": 135.0}, "mean_speed_1e5_m_s": 3.26, "ballistic_conductance_1e15_S_m2": {"(001)": 0.0494, "(100)": 0.0507, "(010)": 0.0623, "(110)": 0.0615, "(101)": 0.05, "(011)": 0.0607, "(111)": 0.0602}}, "LAK": {"rho_lambda_1e-16_ohm_m2": {"along a": 168.0, "along b": 117.0, "along c": 189.0, "mean": 152.0}, "mean_speed_1e5_m_s": 3.56, "ballistic_conductance_1e15_S_m2": {"(001)": 0.0435, "(100)": 0.045, "(010)": 0.0571, "(110)": 0.0558, "(101)": 0.0437, "(011)": 0.0543, "(111)": 0.054}}, "HSE06": {"rho_lambda_1e-16_ohm_m2": {"along a": 188.0, "along b": 121.0, "along c": 227.0, "mean": 167.0}, "mean_speed_1e5_m_s": 4.2, "ballistic_conductance_1e15_S_m2": {"(001)": 0.0376, "(100)": 0.0405, "(010)": 0.0542, "(110)": 0.0524, "(101)": 0.0385, "(011)": 0.0511, "(111)": 0.0503}}, "r²SCAN with spin–orbit coupling": {"rho_lambda_1e-16_ohm_m2": {"along a": 172.0, "along b": 116.0, "along c": 194.0, "mean": 153.0}, "mean_speed_1e5_m_s": 3.38, "ballistic_conductance_1e15_S_m2": {"(001)": 0.0425, "(100)": 0.0443, "(010)": 0.0573, "(110)": 0.0557, "(101)": 0.0429, "(011)": 0.0546, "(111)": 0.0539}}}, "at_0_K": {"Hall_coefficient_1e-10_m3_C": {"r²SCAN": {"equal_mean_free_paths": {"field along a": -379.0, "field along b": 87.2, "field along c": 64.2, "mean": -75.8}, "equal_relaxation_times": {"field along a": -392.0, "field along b": 74.5, "field along c": 24.4, "mean": -97.8}}, "PBEsol": {"equal_mean_free_paths": {"field along a": -311.0, "field along b": 77.3, "field along c": 54.5, "mean": -59.6}, "equal_relaxation_times": {"field along a": -310.0, "field along b": 65.2, "field along c": 14.7, "mean": -76.7}}, "LAK": {"equal_mean_free_paths": {"field along a": -395.0, "field along b": 91.4, "field along c": 59.8, "mean": -81.1}, "equal_relaxation_times": {"field along a": -408.0, "field along b": 75.7, "field along c": 17.4, "mean": -105.0}}, "HSE06": {"equal_mean_free_paths": {"field along a": -107.0, "field along b": 101.0, "field along c": 73.1, "mean": 22.6}, "equal_relaxation_times": {"field along a": -102.0, "field along b": 84.8, "field along c": 22.2, "mean": 1.51}}, "r²SCAN with spin–orbit coupling": {"equal_mean_free_paths": {"field along a": -313.0, "field along b": 86.0, "field along c": 66.0, "mean": -53.7}, "equal_relaxation_times": {"field along a": -275.0, "field along b": 85.3, "field along c": 30.6, "mean": -53.2}}}, "largest_change_of_a_component_with_finer_meshes_and_sheets_in_r²SCAN": {"equal_mean_free_paths": {"1e-10_m3_C": 0.064, "percent_of_the_largest_component": 0.0}, "equal_relaxation_times": {"1e-10_m3_C": 0.042, "percent_of_the_largest_component": 0.0}}}, "copper_calculated_likewise": {"Hall_coefficient_at_295_K_1e-10_m3_C": {"with_the_phonons'_scattering": {"r²SCAN": -0.399, "PBEsol": -0.389, "RPBE": -0.477}, "equal_mean_free_paths": {"r²SCAN": -0.357, "PBEsol": -0.358, "LAK": -0.35, "HSE06": -0.375}, "equal_relaxation_times": {"r²SCAN": -0.452, "PBEsol": -0.453, "LAK": -0.444, "HSE06": -0.472}}, "transverse_magnetoresistance_at_100_T_nm_percent": {"r²SCAN": 0.027, "PBEsol": 0.027, "LAK": 0.027, "HSE06": 0.028}}, "structure_in_r²SCAN": {"conventional_cell": {"lengths_A": [6.6366, 3.8975, 7.613], "angles_deg": [90.0, 90.0, 90.0]}, "primitive_vectors_A": [[6.6366, 0.0, 0.0], [0.0, 3.8975, 0.0], [0.0, 0.0, 7.613]], "fractional_sites": [["Zr", 0.026, 0.25, 0.1807], ["Zr", 0.474, 0.75, 0.6807], ["Zr", 0.974, 0.75, 0.8193], ["Zr", 0.526, 0.25, 0.3193], ["Pd", 0.1428, 0.25, 0.5617], ["Pd", 0.3572, 0.75, 0.0617], ["Pd", 0.8572, 0.75, 0.4383], ["Pd", 0.6428, 0.25, 0.9383], ["Si", 0.2613, 0.25, 0.8775], ["Si", 0.2387, 0.75, 0.3775], ["Si", 0.7387, 0.75, 0.1225], ["Si", 0.7613, 0.25, 0.6225]]}, "notes_on_the_results": {"doubts": ["In LAK, HSE06 and r²SCAN with spin–orbit coupling its Fermi surface is small, so a slight shift of its bands or slight doping could change these values greatly.", "In r²SCAN its bands' parts of the mean Hall coefficient for equal paths nearly cancel, so unequal scattering could change even its sign."]}, "run_times": ["r²SCAN relaxation of the crystal, with a search for lower electronic states, in our DFT code (12 atoms): 112 s on 32 vCPUs (AMD EPYC).", "r²SCAN Fermi sheets at 295 K, with their orbits in a magnetic field, in our DFT code (12 atoms): 90 s on 16 vCPUs (AMD EPYC).", "r²SCAN Fermi sheets at 0 K, with their orbits in a magnetic field, in our DFT code, 2 runs (12 atoms): 26 to 41 s each on 16 vCPUs (AMD EPYC).", "PBEsol Fermi sheets at 295 K, with their orbits in a magnetic field, in our DFT code (12 atoms): 118 s on 16 vCPUs (Intel Xeon).", "PBEsol Fermi sheets at 0 K, with their orbits in a magnetic field, in our DFT code (12 atoms): 141 s on 16 vCPUs (Intel Xeon).", "LAK Fermi sheets at 295 K, with their orbits in a magnetic field, in our DFT code (12 atoms): 184 s on 16 vCPUs (Intel Xeon).", "LAK Fermi sheets at 0 K, with their orbits in a magnetic field, in our DFT code (12 atoms): 105 s on 16 vCPUs (Intel Xeon).", "HSE06 Fermi sheets at 295 K, with their orbits in a magnetic field, in our DFT code (12 atoms): 240 s on 16 vCPUs (Intel Xeon).", "HSE06 Fermi sheets at 0 K, with their orbits in a magnetic field, in our DFT code (12 atoms): 165 s on 16 vCPUs (Intel Xeon).", "r²SCAN with spin–orbit coupling Fermi sheets at 295 K, with their orbits in a magnetic field, in our DFT code (12 atoms): 311 s on 16 vCPUs (Intel Xeon).", "r²SCAN with spin–orbit coupling Fermi sheets at 0 K, with their orbits in a magnetic field, in our DFT code (12 atoms): 93 s on 16 vCPUs (AMD EPYC)."]}